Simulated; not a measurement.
{"formula": "Sc3FeSi3", "space_group": "C2/m", "property": "electric field gradients and quadrupole couplings", "method": {"name": "r²SCAN", "program": "dft", "known_error": "In our tests on 74 crystals, none a known magnet or with a U, 83 quadrupole couplings lay typically 10% from the measured ones, but small ones can be far off, and in four salts with nearly degenerate d orbitals Fe's Mössbauer splittings were mostly 1.6 to 3 times too large."}, "notes": ["The gradients are for atoms at rest. Vzz is the tensor's principal value of largest size. A coupling is the size of eQVzz/h, for the isotope's tabulated quadrupole moment Q (Stone, IAEA, INDC(NDS)-0833, 2021). A site's number counts its element's sites in the structure's order.", "The gradients are those of the magnetic state, whose order, uneven filling of the orbitals or slight distortion can give a site a gradient or an asymmetry that the structure's symmetry forbids. Where it makes a site's atoms differ, the largest is given. An NQR line leaves out the hyperfine field of that order, which would split it.", "The remaining notes are on the crystal's structure and ground state.", "r²SCAN puts the magnetic metals Cr, Fe and Co too low in energy beside many of their compounds, so one that has been made can seem unstable, most of all where that element is among its competing phases.", "r²SCAN can give a metal moments that are too large, or that the real one lacks, and can choose the wrong order."], "caution": "Some of these results are doubtful; see the notes after them.", "structure": {"cell": {"a": 9.893, "b": 3.977, "c": 12.861, "beta": 110.77}, "sites": [["Sc", "4i", 0.0251, 0, 0.3778], ["Sc", "4i", 0.1002, 0, 0.9204], ["Sc", "4i", 0.2457, 0, 0.2265], ["Fe", "4i", 0.2562, 0, 0.5879], ["Si", "4i", 0.365, 0, 0.4549], ["Si", "4i", 0.382, 0, 0.9251], ["Si", "4i", 0.4536, 0, 0.7618]], "relaxed_in": "r²SCAN", "starting_structure": "a calculated one from the Open Quantum Materials Database"}, "values": {"sites": {"Sc1": {"Vzz_1e21_V_per_m2": -0.78, "asymmetry": 0.12, "Vzz_axis": "at 77° to its shortest bond (to Si)", "isotope": "45Sc", "quadrupole_coupling_size_MHz": 4.14, "highest_NQR_line_MHz": 0.886}, "Sc2": {"Vzz_1e21_V_per_m2": 1.14, "asymmetry": 0.47, "Vzz_axis": "along b", "isotope": "45Sc", "quadrupole_coupling_size_MHz": 6.06, "highest_NQR_line_MHz": 1.27}, "Sc3": {"Vzz_1e21_V_per_m2": -0.82, "asymmetry": 0.27, "Vzz_axis": "towards a neighbouring Si", "isotope": "45Sc", "quadrupole_coupling_size_MHz": 4.34, "highest_NQR_line_MHz": 0.924}, "Fe": {"Vzz_1e21_V_per_m2": 2.91, "asymmetry": 0.04}, "Si1": {"Vzz_1e21_V_per_m2": 2.94, "asymmetry": 0.77}, "Si2": {"Vzz_1e21_V_per_m2": -2.1, "asymmetry": 0.26}, "Si3": {"Vzz_1e21_V_per_m2": 2.61, "asymmetry": 0.01}}}, "ground_state": {"method": "r²SCAN", "program": "dft", "energy_above_hull_meV_per_atom": 2, "magnetic_order": "antiferromagnetic"}, "notes_on_the_results": {"notes": ["At Fe, Si1, Si2 and Si3, a coarser mesh of k-points may change the gradient by up to a quarter, or by 0.04 × 10²¹ V/m² where it is small."]}, "run_times": {"this_property": ["r²SCAN single point with electric field gradients, 2 runs (28 atoms, spin-polarised): 93 s (150 k-points) and 96 s (240 k-points) on 16 vCPUs (AMD EPYC)."]}}